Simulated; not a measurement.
{"formula": "CoAs3", "space_group": "Im-3", "property": "the elastic constants, and the bulk, shear and Young's moduli", "method": {"name": "small strains, starting from the crystal as relaxed in OFR2", "program": "VASP 6.6.1", "run_in": "OFR2", "as_run": ["VASP strained the relaxed crystal, in OFR2."], "in_general": "The cell is strained slightly along each independent direction, its atoms are relaxed, and the elastic constants are read from the stresses, in the ground state's own method and magnetic order. The moduli are Hill's means for a dense polycrystal at 0 K. They say how a perfect crystal gives at first, and nothing of when it yields or breaks. Our DFT code, VASP or ABINIT gives the forces and stresses, and our own scripts fit the constants to them. Outside our DFT code they also relax the atoms, and they correct VASP's stress for its cutoff."}, "notes": ["VASP strained the relaxed crystal, in OFR2."], "values": {"bulk_modulus_in_GPa": 130, "shear_modulus_in_GPa": 95, "Young's_modulus_in_GPa": 230}, "structure": {"cell": {"a": 8.165}, "sites": [["Co", "8c", 0.25, 0.25, 0.25], ["As", "24g", 0, 0.1512, 0.3412]], "relaxed_in": "OFR2", "starting_structure": "a measured one from the Crystallography Open Database"}, "notes_on_the_results": {"notes": ["Elastic constants in GPa (atoms relaxed under strains of about 1%): C₁₁ = 276, C₁₂ = 56.8, C₄₄ = 87.0.", "A polycrystal, by Hill's mean: bulk modulus 130 GPa, shear modulus 95.4 GPa, Young's modulus 230 GPa, Poisson's ratio 0.20."]}, "run_times": {"this_calculation": ["The learned potential PET-OMat, finite-difference Hessian to precondition DFT's relaxation, 2 runs (16 atoms): 11 to 12 s each on 4 vCPUs (AMD EPYC).", "VASP, OFR2 relaxation in a fixed cell for the elastic constants, 2 runs (16 atoms, 8×8×8 k-mesh, 3 steps): 34 to 38 min each on 32 vCPUs.", "Together these used 38 vCPU-hours."]}}